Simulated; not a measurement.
{"material": "amorphous SiO₂/largely crystalline HfO₂ with an oxide layer of 75% V and 25% Ta", "family": "dipole layers between amorphous silica and largely crystalline hafnia", "design": {"dopant": "Ta", "codopant": "V", "share": 75}, "added_cations_1e14_per_cm2": {"Ta": 1.81, "V": 5.44}, "method": "Learned potentials made this structure. NEP89 quenched the two films, and PET-MAD relaxed them, and then, with every mass set to 25 u, melted the middle of the stack at 5000 K, held it at 3200 K for 4.5 ps, cooled it to 1400 K in 9 ps and then to 100 K, and relaxed it. r²SCAN at 500 eV (PAW, Γ point, dipole correction) then relaxed it for up to 12 steps, towards 0.12 eV/Å. Atoms tagged 0 stayed where the potentials put them, and those tagged 2 moved as one body. The undoped stacks' and crystalline oxides' values were calculated beforehand in the DFT code, with the same PAW files. A threshold shift is the vacuum step of a blank, which is the same stack with a layer of HfO₂, less this stack's.", "check_against_measurements": "This method missed its check: for six elements, differences between mean shifts were 0.32 V off, where 0.25 was allowed and predicting no change gives 0.44. That supports a large change's direction, and not its size. The other quantities are unchecked. No measured shift was compared for V.", "limits": "There is no silicon channel, gate metal or fixed charge, and the layer was put at the interface by hand. The potentials have no explicit long-range electrostatics. PET-MAD's energies favour large dipoles more than r²SCAN's do, so it probably exaggerates differences between layers. The slab's free faces can set its gap. The melt's height is fixed by an assumed volume for each oxide, which the added thickness mostly repeats.", "note": "This is one small glass. Its step scatters from glass to glass by 0.6 to 1.2 V, depending on the layer, so only the mean of many is a prediction. A state's shares are as the DFT code divides it among the atoms, and another division would give other shares.", "zero_of_the_shifts": "The blank only adds HfO₂ to HfO₂, which should shift nothing, yet its vacuum step lies 0.26 ± 0.05 V from that of the stack with no layer, for an unknown cause. So the zero of these shifts is unsure by about that much, and those from the blank were mostly more negative than the measured ones.", "threshold_shift_of_all_cells_V": {"mean": -0.383, "standard_error": 0.068, "cells": 124, "mean_from_the_stack_with_no_layer": -0.123}, "r2SCAN": {"vacuum_step_hafnia_less_silica_eV": -0.653, "slab_gap_eV": 1.949, "highest_filled_state_shares": {"O": 0.95, "Si": 0.0, "Hf": 0.05, "V": 0.0, "Ta": 0.0}, "lowest_empty_state_shares": {"O": 0.26, "Si": 0.0, "Hf": 0.01, "V": 0.71, "Ta": 0.02}, "threshold_shift_V": -0.345, "largest_force_left_eV_per_angstrom": 0.763, "dopants": {"Ta": {"effective_coordination_number": 4.41, "oxygen_bond_angstrom": 1.897, "share_of_its_oxygens_on_Si": 0.33, "share_of_its_oxygens_on_Hf": 0.22}, "V": {"effective_coordination_number": 3.98, "oxygen_bond_angstrom": 1.73, "share_of_its_oxygens_on_Si": 0.21, "share_of_its_oxygens_on_Hf": 0.42}}, "Si_O_Si_bridges": 43, "oxygens_on_one_Si": 10, "O_O_bonds": 0}, "structure_from_the_learned_potentials": {"cell_angstrom": [10.5, 10.5, 30.0], "elements": "O O Si Si Si Si O Si O O O Si O O O O O O O O Si Si Si Si O O O O O O O Si O O O O O O Si O Si O O O Si Si Si Si O O Si Si Si O O O Si O O O O O O Si Si Si O O O O O O Hf O O O Hf O Hf O O Hf Hf O Hf O O O O Hf O Hf Hf O O O O O O O O O O O O O O O O Hf O O Hf Hf O Hf O O O O Hf Hf Hf O Hf Hf Hf Hf O O O O O O Hf O O O O Hf Hf O O Hf O V O O Ta O O O Ta V O O V O O O V V O O O O V O O O O O", "tags": "0100001111100111010100100100001000100110110110111110111110110001001100001121112222212221222111221122212121111112122221121212122112112221121121211111111111111111111111111111", "positions_angstrom": [[1.488, 1.186, 6.989], [3.918, 1.407, 10.134], [5.208, 3.607, 6.333], [2.001, 6.512, 8.554], [0.108, 1.765, 7.684], [2.524, 10.424, 6.763], [8.874, 2.938, 11.074], [1.515, 0.424, 12.339], [9.165, 0.288, 10.236], [4.247, 7.823, 14.655], [2.5, 4.504, 11.717], [10.142, 4.735, 7.984], [2.964, 9.984, 8.282], [1.142, 10.426, 13.856], [4.291, 9.309, 10.104], [6.801, 10.098, 13.758], [0.076, 7.246, 5.19], [7.386, 0.113, 19.334], [6.92, 10.474, 6.202], [6.41, 8.06, 12.181], [5.449, 0.636, 6.536], [6.545, 5.991, 6.475], [4.143, 1.571, 11.747], [3.738, 6.014, 6.198], [5.057, 3.62, 7.95], [6.774, 3.848, 9.848], [7.717, 6.801, 5.719], [5.443, 2.107, 5.856], [2.614, 6.814, 5.366], [1.752, 9.341, 5.831], [2.31, 7.359, 9.922], [5.653, 4.68, 9.013], [9.348, 0.839, 7.174], [1.266, 7.563, 7.558], [8.667, 7.285, 13.215], [9.539, 5.99, 7.163], [3.376, 6.123, 7.783], [3.699, 7.987, 12.089], [8.192, 4.308, 10.456], [9.103, 8.836, 6.304], [3.719, 7.05, 13.38], [0.241, 1.956, 9.288], [10.342, 3.314, 7.203], [8.514, 8.167, 10.651], [4.143, 4.588, 11.682], [9.23, 7.217, 6.119], [6.185, 9.718, 12.268], [8.71, 2.443, 16.136], [4.611, 5.124, 10.205], [9.171, 4.669, 9.251], [9.839, 1.692, 10.624], [4.172, 0.146, 9.161], [2.989, 8.578, 10.789], [4.506, 5.629, 12.921], [7.835, 5.667, 11.346], [3.87, 1.758, 18.4], [7.831, 7.248, 11.821], [7.96, 9.428, 8.399], [3.31, 9.838, 17.187], [6.853, 10.188, 10.863], [6.523, 4.466, 5.907], [3.907, 4.44, 5.77], [3.986, 0.092, 6.016], [8.11, 9.614, 10.006], [1.427, 7.761, 5.941], [8.323, 10.082, 6.972], [4.723, 3.082, 11.989], [4.935, 0.279, 12.333], [5.176, 6.732, 6.008], [1.083, 5.178, 8.594], [6.45, 5.825, 8.126], [5.37, 0.556, 8.155], [7.51, 1.645, 20.693], [4.477, 10.005, 19.406], [7.53, 4.182, 22.988], [2.722, 1.487, 12.498], [4.179, 7.745, 16.741], [9.298, 5.528, 21.127], [7.53, 7.963, 24.367], [0.535, 6.716, 22.786], [4.03, 4.188, 22.998], [5.78, 5.298, 23.271], [4.028, 7.966, 24.373], [9.279, 8.067, 21.042], [5.78, 0.054, 23.28], [0.53, 4.187, 22.997], [9.28, 1.417, 24.76], [2.372, 1.53, 15.907], [2.279, 1.422, 24.767], [4.03, 2.718, 24.391], [5.78, 1.419, 24.757], [0.448, 6.813, 20.591], [7.603, 6.809, 20.682], [5.831, 5.596, 21.079], [2.28, 9.114, 24.804], [2.28, 3.866, 24.81], [5.704, 8.14, 21.047], [2.288, 0.272, 21.164], [9.276, 3.862, 24.809], [0.533, 9.441, 22.987], [4.022, 1.468, 22.804], [2.5, 2.716, 20.683], [2.278, 6.671, 24.751], [6.884, 6.132, 15.23], [7.528, 1.464, 22.802], [0.402, 0.025, 19.179], [9.328, 2.715, 20.836], [7.496, 2.921, 19.17], [10.044, 1.896, 15.295], [5.967, 4.265, 19.456], [10.427, 8.0, 18.816], [4.018, 6.717, 22.787], [9.141, 9.438, 19.597], [0.532, 7.964, 24.372], [5.782, 9.11, 24.799], [2.28, 0.06, 23.285], [7.53, 9.437, 22.981], [0.603, 10.094, 16.505], [5.217, 0.877, 16.038], [4.028, 9.441, 22.987], [1.632, 8.923, 18.416], [0.53, 2.717, 24.392], [3.989, 1.29, 20.611], [9.281, 6.667, 24.739], [0.605, 1.5, 20.613], [9.28, 5.298, 23.271], [2.28, 5.304, 23.276], [4.001, 6.762, 20.465], [5.85, 0.238, 21.212], [5.783, 3.864, 24.81], [5.555, 2.692, 20.686], [0.592, 2.838, 19.086], [5.778, 6.67, 24.738], [0.532, 1.469, 22.805], [7.53, 2.715, 24.388], [2.218, 5.575, 21.078], [9.252, 0.266, 21.153], [9.279, 9.107, 24.797], [4.175, 5.698, 16.034], [9.306, 3.996, 19.234], [9.281, 0.054, 23.28], [4.538, 3.377, 15.19], [7.528, 6.71, 22.783], [2.115, 4.192, 19.382], [2.547, 3.973, 17.302], [5.963, 9.366, 19.849], [2.25, 7.941, 20.093], [1.899, 4.212, 14.642], [6.131, 4.43, 15.64], [2.283, 7.555, 17.178], [5.864, 8.964, 16.631], [6.006, 4.263, 17.39], [6.881, 10.128, 15.657], [0.874, 0.742, 15.404], [2.105, 6.652, 13.521], [7.411, 8.254, 19.227], [3.179, 4.308, 15.823], [8.278, 8.793, 15.626], [0.278, 1.342, 11.875], [10.487, 5.027, 12.772], [1.524, 5.061, 13.106], [3.774, 0.946, 16.913], [4.021, 4.998, 19.339], [7.574, 3.283, 15.229], [4.719, 7.466, 18.706], [9.591, 6.437, 15.619], [8.367, 7.157, 14.955], [7.935, 1.017, 16.446], [1.89, 9.7, 11.313], [7.66, 5.432, 19.217], [0.465, 5.373, 19.166], [9.187, 3.425, 17.275]]}, "structure_after_r2SCAN": {"cell_angstrom": [10.5, 10.5, 30.0], "elements": "O O Si Si Si Si O Si O O O Si O O O O O O O O Si Si Si Si O O O O O O O Si O O O O O O Si O Si O O O Si Si Si Si O O Si Si Si O O O Si O O O O O O Si Si Si O O O O O O Hf O O O Hf O Hf O O Hf Hf O Hf O O O O Hf O Hf Hf O O O O O O O O O O O O O O O O Hf O O Hf Hf O Hf O O O O Hf Hf Hf O Hf Hf Hf Hf O O O O O O Hf O O O O Hf Hf O O Hf O V O O Ta O O O Ta V O O V O O O V V O O O O V O O O O O", "tags": "0100001111100111010100100100001000100110110110111110111110110001001100001121112222212221222111221122212121111112122221121212122112112221121121211111111111111111111111111111", "positions_angstrom": [[1.488, 1.186, 6.989], [3.936, 1.347, 10.188], [5.208, 3.607, 6.333], [2.001, 6.512, 8.554], [0.108, 1.765, 7.684], [2.524, 10.424, 6.763], [8.827, 2.721, 10.989], [1.597, 0.264, 12.21], [9.379, 0.054, 10.268], [4.142, 7.352, 14.683], [2.51, 4.205, 11.582], [10.142, 4.735, 7.984], [2.964, 9.984, 8.282], [1.207, 9.886, 13.522], [4.375, 9.256, 10.051], [6.808, 9.59, 13.79], [0.076, 7.246, 5.19], [7.609, -1.308, 19.05], [6.92, 10.474, 6.202], [6.424, 7.833, 11.992], [5.449, 0.636, 6.536], [6.545, 5.991, 6.475], [4.242, 1.425, 11.8], [3.738, 6.014, 6.198], [5.057, 3.62, 7.95], [6.759, 3.732, 9.759], [7.717, 6.801, 5.719], [5.443, 2.107, 5.856], [2.614, 6.814, 5.366], [1.752, 9.341, 5.831], [2.378, 7.287, 9.928], [5.653, 4.68, 9.013], [9.348, 0.839, 7.174], [1.266, 7.563, 7.558], [8.691, 6.974, 13.089], [9.539, 5.99, 7.163], [3.376, 6.123, 7.783], [3.675, 7.971, 12.135], [8.181, 4.119, 10.395], [9.103, 8.836, 6.304], [3.612, 6.834, 13.284], [0.258, 1.901, 9.28], [10.342, 3.314, 7.203], [8.579, 7.966, 10.557], [4.142, 4.405, 11.607], [9.23, 7.217, 6.119], [6.264, 9.486, 12.239], [8.842, 1.664, 15.896], [4.609, 5.061, 10.189], [9.181, 4.568, 9.241], [9.903, 1.542, 10.615], [4.172, 0.146, 9.161], [3.08, 8.518, 10.742], [4.439, 5.478, 12.796], [7.802, 5.459, 11.275], [3.896, 0.861, 18.366], [7.852, 7.036, 11.702], [7.96, 9.428, 8.399], [3.302, 9.048, 17.116], [7.044, 10.055, 10.934], [6.523, 4.466, 5.907], [3.907, 4.44, 5.77], [3.986, 0.092, 6.016], [8.233, 9.465, 10.003], [1.427, 7.761, 5.941], [8.323, 10.082, 6.972], [4.802, 2.954, 11.974], [5.111, 0.158, 12.317], [5.176, 6.732, 6.008], [1.083, 5.178, 8.594], [6.45, 5.825, 8.126], [5.37, 0.556, 8.155], [7.772, 0.207, 20.427], [4.622, 8.738, 19.189], [7.828, 2.679, 22.737], [2.838, 1.248, 12.572], [4.413, 6.902, 16.693], [9.621, 4.072, 20.859], [7.829, 6.46, 24.116], [0.834, 5.214, 22.534], [4.329, 2.685, 22.746], [6.079, 3.796, 23.02], [4.327, 6.463, 24.122], [9.553, 6.611, 20.818], [6.079, -1.448, 23.028], [0.829, 2.684, 22.746], [9.578, -0.086, 24.508], [2.423, 0.706, 15.785], [2.578, -0.081, 24.516], [4.328, 1.215, 24.14], [6.079, -0.084, 24.506], [0.82, 5.41, 20.391], [7.902, 5.42, 20.46], [6.138, 4.152, 20.857], [2.579, 7.612, 24.553], [2.579, 2.364, 24.559], [6.082, 6.773, 20.837], [2.536, -1.236, 20.75], [9.575, 2.36, 24.558], [0.832, 7.938, 22.736], [4.321, -0.034, 22.553], [2.687, 1.314, 20.583], [2.577, 5.169, 24.499], [7.186, 5.347, 15.089], [7.827, -0.038, 22.551], [0.646, -1.211, 18.925], [9.595, 1.296, 20.618], [7.81, 1.544, 18.933], [10.113, 1.173, 14.98], [6.274, 2.884, 19.195], [11.044, 6.809, 18.901], [4.317, 5.214, 22.536], [9.461, 8.01, 19.376], [0.831, 6.462, 24.121], [6.081, 7.607, 24.548], [2.579, -1.443, 23.034], [7.829, 7.934, 22.73], [0.452, 9.272, 16.042], [5.226, 0.09, 15.948], [4.327, 7.939, 22.736], [2.227, 7.953, 18.882], [0.829, 1.214, 24.14], [4.281, -0.042, 20.418], [9.58, 5.164, 24.488], [0.846, 0.195, 20.384], [9.579, 3.795, 23.02], [2.578, 3.802, 23.025], [4.344, 5.337, 20.327], [6.112, -1.208, 20.942], [6.082, 2.361, 24.559], [5.851, 1.283, 20.431], [0.869, 1.512, 18.823], [6.077, 5.167, 24.486], [0.83, -0.034, 22.553], [7.829, 1.212, 24.136], [2.563, 4.075, 20.853], [9.505, -1.182, 20.902], [9.578, 7.605, 24.546], [4.539, 4.947, 15.918], [9.613, 2.704, 19.083], [9.58, -1.449, 23.029], [4.737, 2.723, 14.824], [7.827, 5.208, 22.532], [2.475, 2.771, 19.16], [2.863, 3.036, 16.965], [6.17, 7.905, 19.498], [2.682, 6.53, 20.264], [2.118, 3.848, 14.439], [6.368, 3.64, 15.434], [2.664, 6.704, 17.39], [5.987, 8.234, 16.791], [6.277, 3.161, 17.132], [6.89, 9.434, 15.688], [0.905, -0.004, 15.155], [2.006, 6.386, 13.289], [7.748, 6.843, 18.976], [3.435, 3.637, 15.556], [8.271, 8.052, 15.57], [0.422, 1.308, 11.836], [10.508, 4.528, 12.673], [1.545, 4.727, 12.983], [3.746, 0.115, 16.808], [4.351, 3.698, 19.075], [7.767, 2.488, 14.923], [5.118, 6.377, 18.654], [9.877, 5.942, 15.327], [8.537, 6.528, 14.789], [8.034, 0.287, 16.318], [1.972, 9.686, 11.049], [7.928, 4.073, 18.996], [0.852, 4.023, 18.94], [9.384, 2.575, 17.057]]}, "run_times": ["melt and quench of 2 cells with the learned potential PET-MAD, 64 runs (172 atoms): 4,335 to 5,712 s each on 4 vCPUs (AMD EPYC).", "r²SCAN relaxation, 128 runs (172 atoms): 114 to 1,247 s each on 16 vCPUs (AMD EPYC, Intel Xeon).", "HSE06 single point, 4 runs (172 atoms): 740 to 2,369 s each on 16 vCPUs (AMD EPYC, Intel Xeon)."]}